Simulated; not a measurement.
{"formula": "HfRu2Al10", "space_group": "Cmcm", "property": "relaxed structure and formation energy", "method": {"name": "r²SCAN", "program": "dft", "known_error": "On alloys and other crystals with few anions or none in our tests, it missed measured formation enthalpies by 0.05 eV per atom and volumes by 1.5% on average. Its competing phases and elements may have used any of our builds. Put on one zero, their energies agreed within 0.13 meV per atom in nine of ten, but about one magnetic run in fifty ended in another state."}, "notes": ["A learned potential took the relaxation's first steps, and DFT finished it. No distortion of lower symmetry was looked for, except any that an order of spins or orbitals brings, so the crystal may be unstable against one.", "The values with spin–orbit coupling rest on a further run, with no atom moved. All the others leave it out.", "The hull is built from a list of measured and predicted phases of these elements, in the same method. Most of those were relaxed by a learned potential and then loosely by DFT, which in a few left the potential's cell as it was.", "In our tests the cohesive energies of 22 transition metals missed by 0.4 eV per atom on average, and a compound carries its elements' errors in proportion.", "The states at the Fermi level are averaged over about 0.1 eV.", "A label such as Al1 counts that element's sites, in the structure's order.", "The formation energy is relative to hcp Hf, hcp Ru and fcc Al.", "Our list of phases has no other structure of this formula, so none was compared."], "structure": {"cell": {"a": 8.918, "b": 10.069, "c": 8.99}, "sites": [["Hf", "4c", 0, 0.1325, 0.25], ["Ru", "8d", 0.25, 0.25, 0], ["Al", "8e", 0.2246, 0, 0], ["Al", "8f", 0, 0.1459, 0.5984], ["Al", "8f", 0, 0.3736, 0.0461], ["Al", "8g", 0.1514, 0.6313, 0.25], ["Al", "8g", 0.2198, 0.3651, 0.25]], "relaxed_in": "r²SCAN", "before_relaxation": {"source": "a calculated one from the Alexandria database", "space_group": "Cmcm", "cell": {"a": 8.997, "b": 10.113, "c": 9.061}, "sites": [["Hf", "4c", 0, 0.1336, 0.25], ["Ru", "8d", 0.25, 0.25, 0], ["Al", "8e", 0.2245, 0, 0], ["Al", "8f", 0, 0.1437, 0.5988], ["Al", "8f", 0, 0.3731, 0.0433], ["Al", "8g", 0.1519, 0.6318, 0.25], ["Al", "8g", 0.2155, 0.3651, 0.25]]}}, "values": {"formation_energy_eV_per_atom": -0.478, "energy_above_hull_meV_per_atom": 30, "cohesive_energy_eV_per_atom": 4.7, "band_gap_eV": 0.0, "states_at_fermi_level_per_eV_per_atom": 0.19, "unenhanced_sommerfeld_coefficient_mJ_per_K2_per_mol_of_atoms": 0.44, "density_g_per_cm3": 5.35, "volume_Å3_per_atom": 15.53, "magnetic_order": "none", "formation_energy_with_spin_orbit_eV_per_atom": -0.476, "band_gap_with_spin_orbit_eV": 0.0, "states_at_fermi_level_with_spin_orbit_per_eV_per_atom": 0.19, "dimensions_of_bonding": 3, "is_polar": false, "nearest_neighbours_Å": {"Ru–Al": 2.53, "Al–Al": 2.62, "Hf–Al": 3.04}, "neighbours": {"Hf": "14 Al at 3.04 to 3.29 Å and 4 Ru at 3.38 Å", "Ru": "10 Al at 2.53 to 2.69 Å and 2 Hf at 3.38 Å [icosahedron]", "Al1": "2 Ru at 2.53 Å, 8 Al at 2.64 to 2.83 Å and 2 Hf at 3.29 Å", "Al2": "2 Ru at 2.62 Å, 8 Al at 2.64 to 2.95 Å and 2 Hf at 3.12 and 3.14 Å", "Al3 and Al5": "2 Ru at 2.54 to 2.59 Å, 8 Al at 2.62 to 2.99 Å and 1 Hf at 3.04 to 3.05 Å", "Al4": "9 Al at 2.62 to 2.99 Å, 2 Ru at 2.69 Å and 1 Hf at 3.11 Å"}, "lowest_mixture_of_other_formulas": [{"formula": "Ru4Al13", "space_group": "C2/m", "share_of_atoms": 0.594, "formation_energy_eV_per_atom": -0.57}, {"formula": "HfAl3", "space_group": "I4/mmm", "share_of_atoms": 0.308, "formation_energy_eV_per_atom": -0.439, "structure_is_from": "the Materials Project"}, {"formula": "RuAl6", "space_group": "Cmcm", "share_of_atoms": 0.098, "formation_energy_eV_per_atom": -0.346, "structure_is_from": "the Materials Project"}], "energy_above_that_mixture_meV_per_atom": 30}, "notes_on_the_results": {"notes": ["No lower state came from starting with parallel or opposed spins."]}, "run_times": {"relaxation_and_ground_state": ["The learned potential PET-MAD, first guess at the structure, which DFT may not use (26 atoms): 15 s on 4 vCPUs (AMD EPYC).", "r²SCAN single point (26 atoms, 32 k-points, spin-polarised): 33 s on 4 vCPUs (AMD EPYC).", "r²SCAN single point, 10 runs: from 8 s (26 atoms, 96 k-points, light settings) to 94 s (52 atoms, 48 k-points, spin-polarised, light settings) on 16 vCPUs (AMD EPYC), summing to 4.1 min.", "r²SCAN relaxation (26 atoms, 108 k-points, 5 steps): 15 s on 16 vCPUs (AMD EPYC).", "r²SCAN single point with band energies (26 atoms, 128 k-points, bands at 103 k-points): 19 s on 16 vCPUs (AMD EPYC).", "r²SCAN single point with density of states (26 atoms, 64 k-points, 512-point k-mesh for the density of states): 18 s on 16 vCPUs (AMD EPYC).", "r²SCAN+SOC single point with density of states (26 atoms, 64 k-points, 512-point k-mesh for the density of states): 61 s on 16 vCPUs (AMD EPYC).", "Together these used 99 vCPU-minutes."]}}